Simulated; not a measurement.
{"formula": "LaMg2PtIn", "space_group": "I4mm", "property": "orbital make-up of the electronic states", "method": {"name": "r²SCAN, with Löwdin's projections of the states", "program": "our DFT code", "known_error": "In our tests on 61 crystals, our DFT code and VASP agreed within 0.05 eV on a centre and 1 point on a share nine times in ten, but another choice of orbitals often changes a share by 10 to 60% of itself, and typically moves a centre by 0.1 eV, or by 0.3 for an early metal's d and 0.7 for a metal's p."}, "notes": ["Our DFT code projects the states on free atoms' orbitals, made orthogonal by Löwdin's method, and our own script averages over energy, so counts and shares are approximate.", "A shell's centre is the mean energy of the middle 80% of its filled states, over all its element's atoms, and its marks are the means around their 10% and 90% points. Its count includes its share of the bonds, so a formally empty shell has one too.", "Energies are from the Fermi level, and states are counted down to −12 eV, or −17 for La 5d, In 5s and In 5p. A shell may have gaps between its marks, so its centre is a mean and needn't be a level. Weight in a distant band can pull a mark far out, and the centre too.", "Densities of states are of both spins, and are converged to about 5%, except beside narrow peaks and in dips. Those at the Fermi level are averaged over about 0.1 eV, so beside a steep edge they take in its tail.", "The rest of the states lies in shells that aren't named, such as most elements' outer s, or in no orbital, as between the atoms. Most metals' empty p shells aren't projected on, so their neighbours' counts and shares take in part of that weight.", "The d shell of La is wide enough to take in part of the neighbours' states, so its weight in the filled states and at the Fermi level can be too high.", "The f shell of La is empty in the free atom, so its count is mixed in from other states, and its weight in the filled states and at the Fermi level depends much on the projection.", "These states are calculated without spin–orbit coupling, which would split In 5p and Pt 5d."], "values": {"filled_shells": {"La 5d": {"electrons_per_atom": 2.1, "centre_eV": -2.34, "lower_mark_eV": -5.4, "upper_mark_eV": -0.3}, "La 4f": {"electrons_per_atom": 0.2, "centre_eV": -1.77, "lower_mark_eV": -3.9, "upper_mark_eV": -0.2}, "Pt 5d": {"electrons_per_atom": 9.2, "centre_eV": -3.37, "lower_mark_eV": -4.0, "upper_mark_eV": -2.5}, "In 5s": {"electrons_per_atom": 1.4, "centre_eV": -5.61, "lower_mark_eV": -7.1, "upper_mark_eV": -2.2}, "In 5p": {"electrons_per_atom": 2.8, "centre_eV": -1.88, "lower_mark_eV": -4.6, "upper_mark_eV": -0.3}}, "states_at_the_fermi_level_per_eV_per_atom": 0.51, "mean_states_per_eV_per_atom_in_ranges_from_the_fermi_level": {"−1.5 to 0 eV": 0.5, "−0.3 to 0 eV": 0.55, "0 to 0.3 eV": 0.53, "0 to 1.5 eV": 0.59}, "shares_at_the_fermi_level_percent": {"In 5p": 30, "La 5d": 30, "Pt 5d": 6, "La 4f": 4, "In 5s": 2, "the rest": 28}, "states_at_the_fermi_level_per_eV_per_atom_of_its_element": {"La 5d": 0.75, "La 4f": 0.1, "Pt 5d": 0.16, "In 5s": 0.041, "In 5p": 0.76}}, "structure": {"cell": {"a": 4.253, "c": 13.238}, "sites": [["La", "2a", 0, 0, 0], ["Mg", "4b", 0, 0.5, 0.2179], ["Pt", "2a", 0, 0, 0.5864], ["In", "2a", 0, 0, 0.3759]], "relaxed_in": "r²SCAN", "starting_structure": "a calculated one from the Open Quantum Materials Database"}, "ground_state": {"method": "r²SCAN", "program": "our DFT code", "energy_above_hull_meV_per_atom": 62, "magnetic_order": "none"}, "notes_on_the_results": {"notes": ["Within 1.5 eV of the Fermi level the density of states, per eV and atom and averaged over about 0.1 eV, is highest (0.74) at +1.35 eV. Within 1.5 eV of the Fermi level it is lowest (0.37) at −0.85 eV."]}, "run_times": {"this_property": ["Our DFT code, r²SCAN single point with density of states (5 atoms, 9×9×9 k-mesh, 16×16×16 k-mesh for the density of states): 20 s on 16 vCPUs (AMD EPYC)."]}}